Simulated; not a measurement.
{"formula": "NiIr2Ga3", "space_group": "P-3m1", "property": "plasma frequency and Fermi velocity", "method": {"name": "r²SCAN", "program": "The DFT code and BoltzTraP2 26.3.1", "known_error": "In our tests on 28 metals, its plasma frequencies missed the measured ones by 13% in the median and were mostly too high, most of all in the magnets Fe and FeSn, at 1.7 and 2.6 times the measured."}, "notes": ["BoltzTraP2 interpolated the bands from 4247 irreducible k-points. The sums over the Fermi surface are at 300 K, without spin–orbit coupling. The plasma frequency is Drude's, unscreened. All electrons are taken to have one mean free path λ, which isn't calculated. Correlations that make electrons heavier are left out.", "These are the figures of the magnetic order that is given, and can change much with that order."], "caution": "The crystal's structure or ground state is in some doubt; see the notes after the results.", "values": {"plasma_frequency_eV": 4.47, "rms_fermi_velocity_1e5_m_per_s": 6.44, "resistivity_times_mean_free_path_1e-16_ohm_m2": 17.1, "lowest_plasma_frequency_eV": 3.34, "highest_plasma_frequency_eV": 4.93, "resistivity_times_mean_free_path_along_best_axis_1e-16_ohm_m2": 13.5, "resistivity_times_mean_free_path_along_worst_axis_1e-16_ohm_m2": 36.3}, "structure": {"cell": {"a": 4.225, "c": 10.389}, "sites": [["Ni", "2d", "1/3", "2/3", 0.1712], ["Ir", "1a", 0, 0, 0], ["Ir", "1b", 0, 0, 0.5], ["Ir", "2d", "1/3", "2/3", 0.6692], ["Ga", "2c", 0, 0, 0.2448], ["Ga", "2d", "1/3", "2/3", 0.412], ["Ga", "2d", "1/3", "2/3", 0.9175]], "relaxed_in": "r²SCAN", "starting_structure": "a calculated one from the Alexandria database"}, "ground_state": {"method": "r²SCAN", "program": "dft", "energy_above_hull_meV_per_atom": 57, "magnetic_order": "antiferromagnetic"}, "notes_on_the_results": {"notes": ["The plasma frequency is 4.93 eV in the ab plane and 3.34 along c, with a root mean square of 4.47. On their own k-mesh, these sums have 0.25 states per eV and atom at the Fermi level.", "The resistivity times λ is 13.5 × 10⁻¹⁶ Ω m² in the ab plane and 36.3 along c, with a harmonic mean of 17.1.", "The remaining notes are on the crystal's structure and ground state.", "Another structure of this formula, one from Alexandria in space group P4/mmm, lies 20 meV per atom below the crystal.", "Only some starts reach its moments, and DFT often gives such a metal moments that the real one lacks, so this one's may not be real."]}, "run_times": {"this_property": ["r²SCAN single point with band energies, 28 runs (24 atoms, 288 k-points, spin-polarised): from 79 s (bands at 38 k-points) to 5.6 min (bands at 320 k-points) on 16 vCPUs, summing to 90 min.", "BoltzTraP2, band interpolation and Boltzmann transport, 5 runs (24 atoms, 26 bands): from 15 s (38 irreducible k-points) to 45 s (1,496 irreducible k-points) on 4 vCPUs (AMD EPYC), summing to 2.2 min.", "BoltzTraP2, band interpolation and Boltzmann transport (24 atoms, 26 bands, 4,247 irreducible k-points): 2.1 min on 32 vCPUs (Intel Xeon).", "Together these used 25 vCPU-hours."]}}